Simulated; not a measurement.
{"property": "XPS core-level shifts at a defect", "host": "zinc-blende ZnSe", "formula": "ZnSe", "space_group": "F-43m", "defect": "Au on a site of Zn", "symbol": "Au_Zn(-1)", "charge": -1, "series": ["Core-level shifts of the host's atoms around a guest on a site of Zn in zinc-blende ZnSe"], "method": "Every value is calculated by DFT, and not measured, in the plane-wave PAW program VASP 6.6.1. The cell has 216 sites, on a lattice from r²SCAN in our DFT code, with one mean-value k-point, a cutoff of 320 eV, a finer grid for the density than usual and the PAW files Au, Se_GW and Zn. The start is the lowest state of this charge in an earlier search of many sites, shapes and spins, in r²SCAN and HSE06. Its relaxation is in the meta-GGA r²SCAN, as a closed shell. That state's bonds, charges and core levels are used to choose at most three atoms, within 5.5 Å of the defect. On that structure, r²SCAN, the screened hybrid HSE06 and the GGA PBEsol give each one's binding energy as the difference of two total energies (ΔSCF), without and with a whole core hole. Its electron leaves the cell, the valence electrons relax, and the atoms and the other core electrons are held. The hole has no spin, and there is no spin–orbit coupling. Such an energy holds a constant of the PAW file, so only its shift is given, from a reference in the same supercell. Our own code aligns each cell with the perfect one by its far atoms' core levels, and takes out the potential of a charged defect's images, as Kumagai and Oba's point charges (Phys. Rev. B 89, 195205) in the crystal's calculated static permittivity. Bader charges are from critic2, with the smooth valence density summed in the whole density's basins, so they can differ from all-electron ones. The warm-ups start from neutral atoms' density, which in a charged cell draws a harmless warning from VASP's mixer (BRMIX).", "definitions": "A positive shift is to a higher binding energy. It's that between two peaks of one sample, with one Fermi level, in the limit of few defects. A defect that moves the Fermi level also moves all the peaks together, which isn't counted. A charged defect's own potential is counted, with no screening by free carriers or by a nearby defect of the other sign. The initial-state part is from the Kohn–Sham core level in the ground state, and the screening part is the rest, which is negative where the electrons screen the hole better than at the reference. The final state is the one that an SCF with a closed shell reached, and there are no satellites, widths or intensities. Few atoms lie beside a dilute defect, so a shift doesn't show that its peak could be seen. A small v is a vacancy.", "lab_check": "This method missed its lab check, whose mark was a mean miss of 25%. On 36 shifts of a host's atom with one or two known bonds changed, r²SCAN's mean miss was 0.63 eV, or 56% of the measured shifts' mean size (59% in HSE06 and 52% in PBEsol). Of the 34 that were measured at 0.3 eV or more, it gave 33 the right sign and 1 almost no shift, but it gave the smaller shift of Si–H in silicon the wrong sign. All are lines of O, C, Si, Ge or As, so no metal's line was checked, and none was measured at a lone defect in a bulk crystal. They are of the same bond at a surface, at an interface or in a film, where its strain, screening and charge differ. Our shift was too large in 13 of the 14 where our defect was charged (mostly O–H), and too small in 15 of the 22 where it was neutral. On 6 shifts between two forms of a guest, mostly in heavily doped or implanted samples, r²SCAN's mean miss was 2.55 eV (89%), with every sign right. Most of that miss is from two shifts in SiO₂ between forms of opposite charge, which it made about 2.5 times too large.", "known_error": "In our tests in r²SCAN, a cell about twice as large moved 35 shifts at 16 charged defects by a mean 0.02 eV (1.5% of their mean size) and at most 0.08, and 12 shifts at 6 neutral ones by a mean 0.04 eV (6%) and at most 0.15, at a deep defect in silicon. A cutoff of 600 eV with harder PAW files for the light elements moved 20 shifts by a mean 0.01 eV (0.7%). Like atoms' core levels in the perfect cells differ by up to 0.04 eV, and mostly by under 0.01, so a shift of under 0.1 eV means little. Searching 47 defects again, with three times the random moves, found a state that was over 0.1 eV lower at 5 of their 154 stable charges (3%), all in oxides.", "notes": ["Au's own line isn't given, as this defect is the reference for Au's other forms in this crystal."], "lines": [{"line": "Se 3d", "atom": "Se5", "which": "the Se whose bonds the defect changes most, or one of several such, which is on or near a site of its own, 2.6 Å from the nearest part of the defect", "neighbours_in_r²SCAN": "3 Zn at 2.41 Å and 1 Au at 2.58 Å", "Bader_charge_in_r²SCAN_e": -0.69, "against": "the line of Se in the perfect crystal", "shift_eV": {"r²SCAN": -0.68, "HSE06": -0.71, "PBEsol": -0.62}, "agreement_between_methods": "The three methods agree on the sign. They span 0.09 eV, or 13% of their mean size.", "parts_in_r²SCAN_eV": {"initial_state": -0.6, "screening": -0.08}, "alignment_and_images_included_in_r²SCAN_eV": -0.22, "reference_sites_in_r²SCAN": [{"neighbours": "4 Zn at 2.45 Å", "Bader_charge_e": -0.8}]}, {"line": "Zn 2p", "atom": "Zn12", "which": "of the Zn at and around the defect, the one with the largest initial-state shift, which is on or near a site of its own, 4.0 Å from the nearest part of the defect", "neighbours_in_r²SCAN": "4 Se at 2.41 to 2.47 Å", "Bader_charge_in_r²SCAN_e": 0.8, "against": "the line of Zn in the perfect crystal", "shift_eV": {"r²SCAN": -0.42, "HSE06": -0.43, "PBEsol": -0.4}, "agreement_between_methods": "The three methods agree on the sign. They span 0.03 eV, or 7% of their mean size.", "parts_in_r²SCAN_eV": {"initial_state": -0.4, "screening": -0.02}, "alignment_and_images_included_in_r²SCAN_eV": -0.22, "reference_sites_in_r²SCAN": [{"neighbours": "4 Se at 2.45 Å", "Bader_charge_e": 0.8}]}], "structure_in_r²SCAN": {"shape": "One Au lies on a 4-fold site of Zn, with 4 Se at 2.56 to 2.58 Å.", "largest_force_eV_per_Å": 0.01, "nearest_and_most_shifted_atoms": {"columns": "atom, x, y and z (Å from the defect's middle), Bader charge (e), and initial-state shift (eV; Se 3d and Zn 2p) from its own site in the perfect crystal, or for one of the defect's own atoms from its reference", "rows": ["Au1 0.000 0.000 0.000 -0.02 –", "Se2 -1.482 -1.475 1.482 -0.69 -0.57", "Se3 1.498 -1.463 -1.498 -0.69 -0.59", "Se4 1.496 1.503 1.468 -0.69 -0.60", "Se5 -1.468 1.503 -1.495 -0.69 -0.60", "Zn6 -2.827 -2.820 0.010 +0.80 -0.40", "Zn7 -0.010 -2.820 2.827 +0.80 -0.40", "Zn8 -2.827 -0.003 2.828 +0.80 -0.40", "Zn9 2.850 -2.817 -0.039 +0.80 -0.40", "Zn10 0.039 -2.817 -2.851 +0.80 -0.40", "Zn11 2.850 0.047 2.823 +0.80 -0.40", "Zn12 -2.823 0.047 -2.850 +0.80 -0.40", "Zn13 0.040 2.857 2.823 +0.80 -0.40", "Zn14 -2.823 2.857 -0.039 +0.80 -0.40", "Zn15 2.850 -0.005 -2.850 +0.80 -0.40", "Zn16 -0.013 2.856 -2.850 +0.80 -0.40"]}, "primitive_cell_Å": ["2.8333 -2.8333 0.0000", "-2.8333 0.0000 -2.8333", "2.8333 2.8333 0.0000"], "supercell_matrix": [[-3, 0, 3], [-3, 0, -3], [-3, -6, -3]], "nearest_image_Å": 17}, "run_times": ["r²SCAN relaxation in VASP, with core levels and a triplet's single point (216 atoms): 1,714 s on 16 vCPUs (Intel Xeon).", "r²SCAN relaxation of the perfect cell in VASP, with core levels (216 atoms): 1,270 s on 16 vCPUs (AMD EPYC).", "r²SCAN single point in VASP, and its Bader charges in critic2, 2 runs (216 atoms): 909 to 962 s each on 16 vCPUs (AMD EPYC, Intel Xeon).", "r²SCAN single points without a core hole and with each, in VASP, from a semilocal warm-up, 3 runs (216 atoms): 1,303 to 2,007 s each on 16 vCPUs (AMD EPYC, Intel Xeon).", "HSE06 single point without a core hole, in VASP, from a semilocal warm-up, 2 runs (216 atoms): 5,134 to 6,090 s each on 16 vCPUs (Intel Xeon).", "HSE06 single point with a core hole, in VASP, from a semilocal warm-up, 4 runs (216 atoms): 4,221 to 6,619 s each on 16 vCPUs (AMD EPYC, Intel Xeon).", "PBEsol single points without a core hole and with each, in VASP, from a semilocal warm-up, 3 runs (216 atoms): 960 to 1,266 s each on 16 vCPUs (AMD EPYC, Intel Xeon).", "PBEsol single point without a core hole, in VASP, from a semilocal warm-up (216 atoms): 450 s on 16 vCPUs (AMD EPYC)."]}